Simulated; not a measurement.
{"material": "amorphous SiO₂/largely crystalline HfO₂ with an oxide layer of 50% Ce and 50% In", "family": "dipole layers between amorphous silica and largely crystalline hafnia", "design": {"dopant": "Ce", "codopant": "In", "share": 50}, "added_cations_1e14_per_cm2": {"Ce": 3.63, "In": 3.63}, "method": "Learned potentials made this structure. NEP89 quenched the two films, and PET-MAD relaxed them, and then, with every mass set to 25 u, melted the middle of the stack at 5000 K, held it at 3200 K for 4.5 ps, cooled it to 1400 K in 9 ps and then to 100 K, and relaxed it. r²SCAN at 500 eV (PAW, Γ point, dipole correction) then relaxed it for up to 12 steps, towards 0.12 eV/Å. Atoms tagged 0 stayed where the potentials put them, and those tagged 2 moved as one body. The undoped stacks' and crystalline oxides' values were calculated beforehand in the DFT code, with the same PAW files. A threshold shift is the vacuum step of a blank, which is the same stack with a layer of HfO₂, less this stack's.", "check_against_measurements": "This method missed its check: for six elements, differences between mean shifts were 0.32 V off, where 0.25 was allowed and predicting no change gives 0.44. That supports a large change's direction, and not its size. The other quantities are unchecked. No measured shift was compared for Ce. No measured shift was compared for In.", "limits": "There is no silicon channel, gate metal or fixed charge, and the layer was put at the interface by hand. The potentials have no explicit long-range electrostatics. PET-MAD's energies favour large dipoles more than r²SCAN's do, so it probably exaggerates differences between layers. The slab's free faces can set its gap. The melt's height is fixed by an assumed volume for each oxide, which the added thickness mostly repeats.", "note": "This is one small glass. Its step scatters from glass to glass by 0.6 to 1.2 V, depending on the layer, so only the mean of many is a prediction. A state's shares are as the DFT code divides it among the atoms, and another division would give other shares.", "zero_of_the_shifts": "The blank only adds HfO₂ to HfO₂, which should shift nothing, yet its vacuum step lies 0.26 ± 0.05 V from that of the stack with no layer, for an unknown cause. So the zero of these shifts is unsure by about that much, and those from the blank were mostly more negative than the measured ones.", "threshold_shift_of_all_cells_V": {"mean": -0.339, "standard_error": 0.061, "cells": 121, "mean_from_the_stack_with_no_layer": -0.083}, "r2SCAN": {"vacuum_step_hafnia_less_silica_eV": -0.84, "slab_gap_eV": 1.175, "highest_filled_state_shares": {"Si": 0.0, "O": 0.95, "Hf": 0.03, "In": 0.0, "Ce": 0.01}, "lowest_empty_state_shares": {"Si": 0.0, "O": 0.04, "Hf": 0.0, "In": 0.0, "Ce": 0.96}, "threshold_shift_V": -0.64, "largest_force_left_eV_per_angstrom": 0.375, "dopants": {"Ce": {"effective_coordination_number": 4.98, "oxygen_bond_angstrom": 2.254, "share_of_its_oxygens_on_Si": 0.26, "share_of_its_oxygens_on_Hf": 0.74}, "In": {"effective_coordination_number": 4.34, "oxygen_bond_angstrom": 2.103, "share_of_its_oxygens_on_Si": 0.56, "share_of_its_oxygens_on_Hf": 0.44}}, "Si_O_Si_bridges": 42, "oxygens_on_one_Si": 12, "O_O_bonds": 0}, "structure_from_the_learned_potentials": {"cell_angstrom": [10.5, 10.5, 29.0], "elements": "Si O Si O O O O O O Si O O Si O O O Si O O O Si O O O Si O O O O O Si O Si Si Si Si Si Si O O O O O Si Si O O O Si O O Si O Si Si O O Si O Si O O O O Si O O O O O Si O O Hf O O O O O O O O Hf Hf O Hf O O Hf O O O O O O O O O Hf Hf Hf Hf Hf Hf Hf O Hf O O O O O Hf Hf Hf Hf O O O Hf O O O Hf O O O Hf O O O O O Hf Hf O O O O Hf O Hf O O In O In Ce O O O Ce O O In O O O O O O Ce Ce O In O", "tags": "0010100110000100011111110000010100001110001101101101011001100100011011102112212211121121212121122212121112211112112122112222112222121221121212211111111111111111111111", "positions_angstrom": [[4.132, 8.754, 5.88], [2.688, 8.373, 5.178], [3.296, 7.9, 16.008], [7.721, 10.191, 6.241], [0.413, 5.819, 15.759], [3.812, 10.216, 6.488], [1.936, 1.716, 5.999], [4.089, 3.315, 10.067], [4.473, 9.485, 11.748], [5.612, 3.394, 6.592], [0.353, 2.418, 8.088], [10.269, 0.332, 6.594], [8.254, 7.881, 8.416], [9.522, 2.748, 10.269], [8.756, 3.938, 7.851], [3.432, 5.638, 8.298], [9.342, 2.672, 8.682], [2.341, 1.508, 10.707], [2.853, 7.524, 12.134], [6.761, 3.243, 10.645], [4.115, 8.006, 11.217], [5.897, 5.453, 9.693], [9.162, 0.618, 11.963], [1.549, 6.425, 10.199], [0.407, 1.832, 6.55], [3.043, 1.366, 8.268], [9.001, 9.326, 8.398], [4.945, 4.82, 6.169], [0.233, 7.231, 5.5], [10.48, 7.784, 11.898], [9.237, 6.753, 5.938], [3.606, 7.887, 9.671], [8.638, 3.799, 6.224], [2.546, 6.866, 8.923], [3.883, 5.871, 6.743], [1.753, 7.31, 6.026], [1.359, 6.919, 11.812], [7.204, 3.893, 12.094], [4.944, 0.903, 10.164], [9.83, 2.774, 5.723], [2.514, 5.866, 5.848], [5.71, 3.415, 8.196], [3.317, 2.159, 13.139], [2.043, 1.554, 12.299], [7.04, 8.724, 6.022], [5.956, 3.892, 13.025], [0.61, 2.345, 12.423], [8.46, 1.379, 8.204], [5.582, 3.851, 9.71], [8.809, 4.306, 17.398], [4.424, 7.41, 6.768], [1.702, 5.578, 14.775], [5.634, 8.903, 5.218], [6.714, 6.394, 10.714], [9.618, 2.155, 11.79], [9.16, 6.843, 7.561], [8.917, 5.226, 5.51], [3.617, 1.759, 9.766], [7.886, 7.334, 9.924], [3.354, 1.25, 6.699], [6.888, 8.104, 7.544], [1.172, 5.908, 13.185], [7.098, 3.296, 5.927], [4.581, 2.198, 6.188], [8.854, 0.055, 7.354], [6.005, 0.703, 12.768], [9.288, 1.097, 14.95], [1.863, 7.658, 7.645], [7.598, 5.501, 11.759], [5.543, 7.23, 11.44], [5.717, 0.015, 11.312], [8.114, 7.74, 5.275], [9.134, 1.652, 23.767], [1.633, 3.405, 19.701], [7.402, 7.043, 15.38], [6.325, 1.65, 23.818], [9.135, 5.154, 23.765], [7.682, 8.716, 20.17], [1.395, 3.401, 22.006], [3.89, 8.65, 23.768], [9.98, 9.924, 18.587], [3.692, 7.717, 17.555], [6.894, 5.135, 16.303], [10.429, 10.399, 23.394], [0.004, 1.938, 19.631], [8.881, 3.19, 19.168], [3.885, 1.657, 23.763], [7.718, 1.741, 20.204], [7.763, 1.652, 22.295], [8.783, 6.867, 18.581], [3.926, 6.9, 21.809], [6.55, 0.051, 15.646], [9.141, 8.653, 23.768], [6.316, 3.682, 17.976], [6.51, 10.14, 18.144], [3.882, 5.154, 23.769], [6.324, 5.15, 23.819], [3.92, 3.408, 21.809], [9.053, 2.987, 15.747], [5.179, 6.901, 23.394], [10.317, 5.965, 17.875], [2.514, 5.152, 22.293], [5.636, 3.749, 19.801], [3.259, 6.947, 19.409], [6.924, 6.884, 19.469], [6.645, 3.401, 22.005], [10.432, 6.901, 23.39], [2.741, 3.446, 18.121], [5.101, 8.248, 19.724], [5.133, 1.724, 19.054], [1.448, 6.785, 18.507], [9.171, 3.4, 21.811], [6.227, 1.648, 17.075], [2.294, 2.567, 16.424], [7.762, 5.152, 22.294], [8.188, 10.463, 19.271], [9.174, 10.4, 21.81], [1.076, 5.152, 23.816], [1.888, 0.99, 15.217], [1.111, 0.118, 19.575], [1.075, 1.65, 23.822], [6.332, 8.653, 23.82], [6.649, 10.4, 22.002], [5.175, 3.402, 23.392], [5.179, 4.94, 15.565], [8.536, 4.818, 14.887], [6.65, 6.902, 22.008], [5.182, 10.4, 23.393], [1.398, 10.402, 22.006], [3.925, 10.398, 21.811], [10.481, 4.498, 19.28], [9.175, 6.903, 21.808], [0.329, 2.569, 16.649], [2.518, 8.652, 22.294], [2.511, 1.652, 22.295], [6.358, 6.801, 17.595], [2.515, 5.135, 20.256], [1.401, 6.903, 22.0], [5.02, 5.587, 19.618], [10.425, 3.4, 23.395], [2.496, 1.556, 20.252], [7.767, 8.652, 22.296], [1.082, 8.65, 23.817], [2.474, 8.902, 20.097], [7.718, 0.261, 13.888], [8.208, 8.762, 13.327], [4.524, 3.468, 14.344], [4.493, 10.193, 19.522], [9.856, 8.53, 15.647], [1.99, 0.432, 17.891], [2.193, 9.04, 15.645], [0.331, 10.276, 16.201], [6.989, 9.792, 10.665], [2.886, 6.576, 15.181], [6.392, 8.584, 16.401], [8.284, 1.67, 17.758], [2.05, 0.016, 12.84], [4.33, 1.901, 15.914], [4.608, 8.595, 15.287], [8.538, 3.087, 12.616], [7.498, 4.814, 20.097], [9.168, 6.966, 14.296], [3.59, 0.018, 14.306], [7.04, 2.838, 15.68], [8.824, 9.134, 11.4], [2.326, 4.068, 14.984]]}, "structure_after_r2SCAN": {"cell_angstrom": [10.5, 10.5, 29.0], "elements": "Si O Si O O O O O O Si O O Si O O O Si O O O Si O O O Si O O O O O Si O Si Si Si Si Si Si O O O O O Si Si O O O Si O O Si O Si Si O O Si O Si O O O O Si O O O O O Si O O Hf O O O O O O O O Hf Hf O Hf O O Hf O O O O O O O O O Hf Hf Hf Hf Hf Hf Hf O Hf O O O O O Hf Hf Hf Hf O O O Hf O O O Hf O O O Hf O O O O O Hf Hf O O O O Hf O Hf O O In O In Ce O O O Ce O O In O O O O O O Ce Ce O In O", "tags": "0010100110000100011111110000010100001110001101101101011001100100011011102112212211121121212121122212121112211112112122112222112222121221121212211111111111111111111111", "positions_angstrom": [[4.132, 8.754, 5.88], [2.688, 8.373, 5.178], [2.932, 8.042, 15.627], [7.721, 10.191, 6.241], [-0.006, 5.774, 15.362], [3.812, 10.216, 6.488], [1.936, 1.716, 5.999], [4.068, 3.428, 10.038], [4.394, 9.562, 11.693], [5.612, 3.394, 6.592], [0.353, 2.418, 8.088], [10.269, 0.332, 6.594], [8.254, 7.881, 8.416], [9.456, 2.875, 10.254], [8.756, 3.938, 7.851], [3.432, 5.638, 8.298], [9.342, 2.672, 8.682], [2.155, 1.789, 10.544], [2.718, 7.633, 12.064], [6.796, 3.339, 10.572], [4.037, 8.067, 11.205], [5.874, 5.534, 9.647], [9.018, 0.765, 11.892], [1.491, 6.447, 10.117], [0.407, 1.832, 6.55], [3.043, 1.366, 8.268], [9.001, 9.326, 8.398], [4.945, 4.82, 6.169], [0.233, 7.231, 5.5], [10.398, 7.975, 11.658], [9.237, 6.753, 5.938], [3.595, 7.901, 9.648], [8.638, 3.799, 6.224], [2.546, 6.866, 8.923], [3.883, 5.871, 6.743], [1.753, 7.31, 6.026], [1.23, 7.042, 11.659], [7.083, 4.024, 12.046], [4.807, 0.98, 10.087], [9.83, 2.774, 5.723], [2.514, 5.866, 5.848], [5.71, 3.415, 8.196], [3.16, 2.266, 12.941], [1.858, 1.728, 12.123], [7.04, 8.724, 6.022], [5.659, 4.111, 12.691], [0.454, 2.512, 12.384], [8.46, 1.379, 8.204], [5.573, 3.926, 9.683], [8.283, 4.714, 16.981], [4.424, 7.41, 6.768], [1.362, 5.603, 14.497], [5.634, 8.903, 5.218], [6.641, 6.488, 10.69], [9.473, 2.293, 11.767], [9.16, 6.843, 7.561], [8.917, 5.226, 5.51], [3.533, 1.902, 9.724], [7.834, 7.406, 9.92], [3.354, 1.25, 6.699], [6.888, 8.104, 7.544], [0.929, 5.979, 12.913], [7.098, 3.296, 5.927], [4.581, 2.198, 6.188], [8.854, 0.055, 7.354], [5.843, 0.936, 12.569], [8.936, 1.175, 14.884], [1.863, 7.658, 7.645], [7.558, 5.621, 11.736], [5.467, 7.292, 11.444], [5.602, 0.11, 11.197], [8.114, 7.74, 5.275], [8.548, 2.144, 23.306], [1.094, 3.904, 19.208], [7.094, 7.298, 15.102], [5.739, 2.141, 23.356], [8.549, 5.646, 23.304], [7.185, 9.206, 19.735], [0.809, 3.892, 21.545], [3.304, 9.142, 23.307], [9.538, 10.372, 18.148], [3.302, 8.112, 17.184], [6.458, 5.465, 15.978], [9.843, 10.89, 22.933], [-0.542, 2.385, 19.234], [8.379, 3.712, 18.8], [3.299, 2.148, 23.302], [7.157, 2.235, 19.759], [7.176, 2.143, 21.833], [8.249, 7.308, 18.183], [3.34, 7.392, 21.348], [6.03, 0.24, 15.321], [8.555, 9.144, 23.307], [5.809, 4.04, 17.578], [6.062, 10.665, 17.855], [3.296, 5.646, 23.308], [5.738, 5.642, 23.358], [3.334, 3.899, 21.347], [8.601, 3.167, 15.546], [4.593, 7.393, 22.933], [9.838, 6.58, 17.334], [1.928, 5.644, 21.831], [5.068, 4.185, 19.391], [2.768, 7.389, 19.02], [6.462, 7.332, 19.082], [6.059, 3.893, 21.544], [9.846, 7.393, 22.929], [2.316, 3.822, 17.721], [4.608, 8.687, 19.332], [4.567, 2.172, 18.714], [0.972, 7.294, 18.023], [8.585, 3.892, 21.35], [5.75, 2.005, 16.786], [1.859, 2.684, 16.153], [7.176, 5.643, 21.833], [7.785, 10.958, 18.924], [8.588, 10.891, 21.349], [0.489, 5.643, 23.354], [1.451, 1.121, 14.889], [0.638, 0.591, 19.166], [0.489, 2.142, 23.36], [5.745, 9.144, 23.359], [6.062, 10.892, 21.541], [4.588, 3.893, 22.931], [4.784, 5.252, 15.154], [8.038, 5.019, 14.521], [6.064, 7.394, 21.546], [4.596, 10.891, 22.931], [0.812, 10.893, 21.545], [3.339, 10.89, 21.35], [9.983, 4.999, 18.747], [8.589, 7.394, 21.347], [-0.076, 2.936, 16.327], [1.931, 9.144, 21.833], [1.925, 2.143, 21.834], [5.827, 7.114, 17.231], [1.948, 5.619, 19.796], [0.815, 7.395, 21.539], [4.459, 6.008, 19.208], [9.839, 3.892, 22.933], [1.941, 2.047, 19.807], [7.181, 9.143, 21.834], [0.496, 9.141, 23.356], [1.948, 9.381, 19.658], [7.439, 0.409, 13.724], [8.153, 8.953, 13.213], [4.306, 3.62, 14.1], [4.03, 10.633, 19.154], [9.668, 8.264, 15.774], [1.592, 0.816, 17.481], [1.867, 9.193, 15.193], [0.008, 10.284, 15.848], [6.882, 9.868, 10.591], [2.44, 6.657, 15.022], [5.967, 8.816, 16.047], [7.86, 2.164, 17.345], [1.883, 0.156, 12.536], [3.928, 2.059, 15.675], [4.245, 8.633, 14.826], [8.382, 3.186, 12.638], [6.96, 5.29, 19.66], [8.834, 6.985, 13.995], [3.358, 0.173, 14.066], [6.544, 3.025, 15.25], [8.776, 9.306, 11.264], [2.037, 4.136, 14.654]]}, "run_times": ["melt and quench of 2 cells with the learned potential PET-MAD, 64 runs (166 atoms): 2,064 to 6,425 s each on 4 vCPUs (AMD EPYC, Intel Xeon).", "r²SCAN relaxation, 127 runs (166 atoms): 439 to 4,465 s each on 16 vCPUs (AMD EPYC, Intel Xeon).", "HSE06 single point, 4 runs (166 atoms): 802 to 1,595 s each on 16 vCPUs (AMD EPYC, Intel Xeon).", "r²SCAN relaxation, with no result as it passed its time limit: 21,604 s on 16 vCPUs (AMD EPYC)."]}